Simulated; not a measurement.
{"series": "Defects between the atoms in GaN, at a charge of 0, as scatterers of heat", "what_changes": "the guest", "about": "These values are gathered from the members' own records, and the series may have further members that aren't given here. A pair of members is compared in the methods that have both. The methods disagree on it if two put it in opposite orders, each by more than any stated margin, and it's otherwise too close to tell if one is within that margin. Signs are counted likewise. A percentage is null where the mean size is within the margin. Agreement between methods doesn't show that they're right.", "quantities": [{"quantity": "the thermal resistivity that 1e20 defects per cm³ add at 300 K, in m K/kW", "methods_and_checks": ["Each value is from VASP's force constants in that method, our T-matrix for one defect, and phono3py's Boltzmann equation, with our own sum over the three lowest branches. HSE06 and PBEsol take part of their force constants from r²SCAN, so the three aren't independent. Scattering by free carriers is left out, and for dopants that give them the measured added resistivity is typically four times r²SCAN's. For other impurities r²SCAN's is typically off by a factor of 1.6, either way. Both missed our pass mark of 1.5. Defects nearly always lower the conductivity, so the tally of signs says little here."], "members": [{"member": "O", "note": "It's rough in r²SCAN and PBEsol, for a reason that its own record gives.", "r²SCAN": 6.24, "HSE06": 6.73, "PBEsol": 6.39}, {"member": "P", "r²SCAN": 6.2, "HSE06": 5.82, "PBEsol": 6.49}, {"member": "Ni", "note": "It's rough in PBEsol, for a reason that its own record gives.", "PBEsol": 11.3}, {"member": "Zn", "r²SCAN": 6.13, "HSE06": 5.84, "PBEsol": 6.3}], "agreement": {"all methods": {"on_each_member's_sign": {"agree": 3, "disagree": 0}, "on_each_pair's_order": {"agree": 1, "disagree": 2}}, "r²SCAN against PBEsol": {"on_each_member's_sign": {"agree": 3, "disagree": 0}, "on_each_pair's_order": {"agree": 2, "disagree": 1}, "mean_difference": -0.203, "mean_absolute_difference_as_percent_of_the_mean_size": 3.2, "mean_absolute_difference_in_changes_between_members_as_percent_of_their_mean_size": 73.7}, "HSE06 against PBEsol": {"on_each_member's_sign": {"agree": 3, "disagree": 0}, "on_each_pair's_order": {"agree": 1, "disagree": 2}, "mean_difference": -0.263, "mean_absolute_difference_as_percent_of_the_mean_size": 7.7, "mean_absolute_difference_in_changes_between_members_as_percent_of_their_mean_size": 531.6}}}, {"quantity": "the fall in the conductivity, as a mean over directions, at 300 K with 1e20 defects per cm³, in per cent", "methods_and_checks": ["Each value is from VASP's force constants in that method, our T-matrix for one defect, and phono3py's Boltzmann equation, with our own sum over the three lowest branches. HSE06 and PBEsol take part of their force constants from r²SCAN, so the three aren't independent. Scattering by free carriers is left out, and for dopants that give them the measured added resistivity is typically four times r²SCAN's. For other impurities r²SCAN's is typically off by a factor of 1.6, either way. Both missed our pass mark of 1.5. Defects nearly always lower the conductivity, so the tally of signs says little here."], "members": [{"member": "O", "note": "It's rough in r²SCAN and PBEsol, for a reason that its own record gives.", "r²SCAN": 59.6, "HSE06": 61.2, "PBEsol": 58.5}, {"member": "P", "r²SCAN": 59.4, "HSE06": 57.7, "PBEsol": 58.9}, {"member": "Ni", "note": "It's rough in PBEsol, for a reason that its own record gives.", "PBEsol": 71.3}, {"member": "Zn", "r²SCAN": 59.2, "HSE06": 57.8, "PBEsol": 58.2}], "agreement": {"margin": 1.0, "all methods": {"on_each_member's_sign": {"agree": 3, "disagree": 0}, "on_each_pair's_order": {"agree": 0, "disagree": 0, "too_close_to_tell": 3}}, "r²SCAN against PBEsol": {"on_each_member's_sign": {"agree": 3, "disagree": 0}, "on_each_pair's_order": {"agree": 0, "disagree": 0, "too_close_to_tell": 3}, "mean_difference": 0.867, "mean_absolute_difference_as_percent_of_the_mean_size": 1.5, "mean_absolute_difference_in_changes_between_members_as_percent_of_their_mean_size": null}, "HSE06 against PBEsol": {"on_each_member's_sign": {"agree": 3, "disagree": 0}, "on_each_pair's_order": {"agree": 0, "disagree": 0, "too_close_to_tell": 3}, "mean_difference": 0.367, "mean_absolute_difference_as_percent_of_the_mean_size": 2.4, "mean_absolute_difference_in_changes_between_members_as_percent_of_their_mean_size": null}}}]}